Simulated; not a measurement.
{"formula": "La4Zr3O12", "space_group": "P1", "property": "point defect", "of": {"defect": "O vacancy", "site": ["O", "1a", 0.663, 0.4872, 0.1846]}, "method": {"name": "DD-RSH-CAM supercell at one k-point, with the atoms held where r²SCAN left them after a search in PBEsol, and corrected for its size", "program": "VASP 6.6.1, with our DFT code for the band gap and the permittivities, and pydefect 0.10.1 for the correction", "known_error": "Seven anion vacancies' levels were 0.2 eV from measured ones on average."}, "notes": ["The remaining notes are on the crystal's structure and ground state.", "The gap in r²SCAN is typically 20 to 30% too narrow, by our tests."], "caution": "Some of these results are doubtful; see the notes after them.", "structure": {"cell": {"a": 6.622, "b": 6.635, "c": 6.638, "alpha": 98.03, "beta": 98.81, "gamma": 100.44}, "sites": [["La", "1a", 0, 0, 0], ["La", "1a", 0.0981, 0.2662, 0.5671], ["La", "1a", 0.4024, 0.788, 0.7201], ["La", "1a", 0.5629, 0.0938, 0.2636], ["Zr", "1a", 0.3245, 0.5352, 0.1561], ["Zr", "1a", 0.7177, 0.4068, 0.8758], ["Zr", "1a", 0.8445, 0.7008, 0.4631], ["O", "1a", 0.023, 0.3791, 0.9584], ["O", "1a", 0.1016, 0.9446, 0.6737], ["O", "1a", 0.1052, 0.5824, 0.4159], ["O", "1a", 0.275, 0.2513, 0.2676], ["O", "1a", 0.2855, 0.81, 0.0546], ["O", "1a", 0.3974, 0.4544, 0.8392], ["O", "1a", 0.5244, 0.7588, 0.4076], ["O", "1a", 0.6384, 0.0971, 0.9184], ["O", "1a", 0.663, 0.4872, 0.1846], ["O", "1a", 0.7522, 0.3183, 0.5696], ["O", "1a", 0.7701, 0.6994, 0.7692], ["O", "1a", 0.8801, 0.9529, 0.3097]], "relaxed_in": "r²SCAN", "starting_structure": "a guess, made by putting other elements into another crystal's structure, and relaxing or resizing it with learned potentials"}, "values": {"host_band_gap_eV": 6.57, "stable_charges": [2, 1, 0, -1, -2], "transition_levels": [{"charges": "+2/+1", "above_valence_band_eV": 4.88, "below_conduction_band_eV": 1.69}, {"charges": "+1/0", "above_valence_band_eV": 5.23, "below_conduction_band_eV": 1.34}, {"charges": "0/-1", "above_valence_band_eV": 5.49, "below_conduction_band_eV": 1.08}, {"charges": "-1/-2", "above_valence_band_eV": 6.22, "below_conduction_band_eV": 0.35}]}, "ground_state": {"method": "r²SCAN", "program": "our DFT code", "energy_above_hull_meV_per_atom": 65, "magnetic_order": "none"}, "notes_on_the_results": {"notes": ["Charges from +2 to −2 were calculated, in a supercell of 57 atoms whose images lie 9.5 Å apart. There, at one mean-value k-point, away from Γ, VASP relaxed 13 defect structures with PBEsol, and then, with r²SCAN, the best at each charge that the defect held. A relaxation stops, often at its first step in the second functional, once it is predicted to gain under 4 meV more in the first or 8 meV in the second, and that gain is counted. One that runs out of steps may have up to 50 meV left. The size correction (after Kumagai and Oba) uses a static permittivity of 22 to 30 by axis. Of three sites it is on the one that is lowest at a charge of +2, by 0.31 and 0.84 eV in PBEsol. Its other charges were started only there, and on another site its levels may differ. Of the twelve sites that O has, only three were calculated.", "VASP then ran DD-RSH-CAM on five of the defect's structures and on the perfect cell, with the atoms held. Those are the states that were stable in r²SCAN or might become so, and the hybrid hasn't tested any other charge. The valence-band top is the perfect cell's highest level, moved by r²SCAN's step from its k-point to the true top, and the gap of 6.6 eV is DD-RSH-CAM's by our DFT code. DD-RSH-CAM's share of exact exchange falls from 100% at short range to 22% at long range, which is the inverse of the crystal's electronic permittivity, and is half way between at 0.3 Å. Where a band edge is made of d levels whose shell isn't full, DD-RSH-CAM's gap can be far too wide: by 1 to 3 eV in the monoxides from MnO to NiO (Liu et al., 2020, J. Phys.: Condens. Matter 32, 015502). In our tests it is 0.7 eV too wide in TiO₂, whose shell is empty, and in LiCoO₂, whose cobalt has no moment, it is 6.5 eV where HSE06 gives 4.2.", "As the Fermi level rises through the gap, the defect's charge goes from +2 to +1, then 0, then −1, then −2. (+2/+1) lies 4.88 eV above the valence-band top and 1.69 eV below the conduction-band bottom. (+1/0) lies 5.23 eV above the valence-band top and 1.34 eV below the conduction-band bottom. (0/−1) lies 5.49 eV above the valence-band top and 1.08 eV below the conduction-band bottom. (−1/−2) lies 6.22 eV above the valence-band top and 0.35 eV below the conduction-band bottom.", "Counting from the valence-band top, the study from r²SCAN's energies, in HSE06's gap of 5.5 eV, has (+2/+1) at 4.04 eV; (+1/0) at 4.36 eV; (0/−1) at 4.62 eV; (−1/−2) at 5.23 eV. That puts (+2/+1) 1.43 eV, (+1/0) 1.11 eV, (0/−1) 0.86 eV and (−1/−2) 0.24 eV below HSE06's conduction-band bottom.", "At a charge of +2, its 3 nearest Zr (at first 2.15 to 2.30 Å away) move about 0.25 Å outwards, and its nearest O (at first 2.56 Å away) moves about 0.4 Å inwards. At a charge of +1, with one unpaired electron and 54% of the atoms' spin on two Zr, its 3 nearest Zr (at first 2.15 to 2.30 Å away) move about 0.15 Å outwards, and its nearest O (at first 2.56 Å away) moves about 0.25 Å inwards. At a charge of 0, its 3 nearest Zr (at first 2.15 to 2.30 Å away) move about 0.05 Å outwards, and its nearest O (at first 2.56 Å away) moves about 0.15 Å inwards. At a charge of −1, with one unpaired electron and 55% of the atoms' spin on two Zr and one La, its 3 nearest Zr (at first 2.15 to 2.30 Å away) move about 0.1 Å outwards, and its nearest O (at first 2.56 Å away) moves about 0.1 Å inwards. At a charge of −2, its 3 nearest Zr (at first 2.15 to 2.30 Å away) move about 0.05 Å inwards, and its nearest O (at first 2.56 Å away) moves about 0.05 Å inwards.", "Much of the conduction-band bottom lies on La, whose 4f levels r²SCAN misplaces, so the defect's levels are less sure than usual.", "In the study in r²SCAN, the last electron at a charge of −2 is bound hardly more deeply, if at all, than one that traps itself in the perfect crystal, which gains 0.66 eV with its self-interaction avoided. So it may belong or pass to the host, and that charge may not be stable.", "The remaining notes are on the crystal's structure and ground state.", "Another structure of this formula, one built by analogy with a form of Y₄Zr₃O₁₂, in space group P-1, lies 24 meV per atom below the crystal."]}, "run_times": {"this_property": ["Our DFT code, r²SCAN DFPT permittivity and Born charges with their ground state (19 atoms, 36 k-points, further k-points of its own for the field's response): 19 s on 16 vCPUs (AMD EPYC).", "Our DFT code, RPA@r²SCAN dielectric matrix at one q-point with its ground state (19 atoms, 2 k-points, 1,165 empty bands, 150 eV screening cutoff): 27 s on 16 vCPUs (AMD EPYC).", "Our DFT code, DD-RSH-CAM single point (19 atoms, 3×3×3 k-mesh): 2.6 min on 16 vCPUs (AMD EPYC).", "Our DFT code, DD-RSH-CAM's screened stand-in single point with band energies (19 atoms, 3×3×3 k-mesh, bands at 6 k-points): 3.5 min on 16 vCPUs (AMD EPYC).", "Our DFT code, r²SCAN single point (19 atoms, 36 k-points): 22 s on 4 vCPUs (AMD EPYC).", "Our DFT code, HSE06 single point with band energies (19 atoms, 3×3×3 k-mesh, bands at 6 k-points): 2.9 min on 16 vCPUs (AMD EPYC).", "Our DFT code, r²SCAN single point with band energies (19 atoms, 75 k-points, bands at 4 k-points): 12 s on 16 vCPUs (AMD EPYC).", "Our DFT code, r²SCAN DFPT Γ-point phonons, permittivity and Born charges with their ground state (19 atoms, 36 k-points, further k-points of its own for the field's response): 81 s on 16 vCPUs (AMD EPYC).", "pydefect, finite-size charge corrections, 19 runs: 2 to 3 s each on 4 vCPUs (AMD EPYC), summing to 49 s.", "Its runs, timed or not, include those on the perfect crystal, and the semilocal search for the defect's structures."]}}